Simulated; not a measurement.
{"formula": "LaAgSb2", "space_group": "P4/nmm", "property": "the elastic constants, and the bulk, shear and Young's moduli, in a hybrid", "method": {"name": "small strains in a hybrid, starting from the crystal as relaxed in B3LYP", "program": "dft", "run_in": "B3LYP", "as_run": ["There are no elastic constants in B3LYP. A strained cell's energy doesn't fit a stress that is linear in the strain, as happens near an instability. That was in r²SCAN at B3LYP's lattice, where the cells are first relaxed, so none was run in B3LYP."], "in_general": "The crystal is strained slightly along each independent direction, in the hybrid that relaxed it and its own magnetic order. Each cell's atoms are relaxed on a coarse k-mesh, and r²SCAN's change of stress on a fine one corrects for that, except in a magnetic or correlated insulator, or where a strain nearly closes r²SCAN's gap. The moduli are Hill's means at 0 K. The DFT code relaxes the crystal and each strained cell's atoms, and gives the stresses. Our own scripts combine them and fit the constants."}, "values": {"bulk_modulus_in_GPa": null, "shear_modulus_in_GPa": null, "Young's_modulus_in_GPa": null}, "structure": {"origin_choice": 2, "cell": {"a": 4.452, "c": 11.393}, "sites": [["La", "2c", 0.25, 0.25, 0.2633], ["Ag", "2a", 0.75, 0.25, 0], ["Sb", "2b", 0.75, 0.25, 0.5], ["Sb", "2c", 0.25, 0.25, 0.8306]], "relaxed_in": "B3LYP", "starting_structure": "a calculated one from the Materials Project"}, "notes_on_the_results": {"notes": ["There are no elastic constants in B3LYP. A strained cell's energy doesn't fit a stress that is linear in the strain, as happens near an instability. That was in r²SCAN at B3LYP's lattice, where the cells are first relaxed, so none was run in B3LYP."]}, "run_times": {"this_calculation": ["r²SCAN relaxation in a fixed cell for the elastic constants, 5 runs (8 atoms, 1,350 k-points): from 57 s (4 steps) to 4.8 min (10 steps) on 16 vCPUs (AMD EPYC), summing to 11 min."]}}